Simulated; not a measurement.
{"formula": "C3H3InO6", "space_group": "P6_3", "property": "point defect", "of": {"defect": "Sn on In's site"}, "method": {"name": "r²SCAN+rVV10 supercell at one k-point, searched from several starting structures in PBEsol, corrected for its size, and set against HSE06's band edges", "program": "VASP 6.6.1, with our DFT code for the band edges and the permittivity, and pydefect 0.10.1 for the correction"}, "notes": ["Charges from +1 to −1 were calculated, in a supercell of 156 atoms whose images lie 12.5 Å apart. There, at one mean-value k-point, away from Γ, VASP relaxed twelve defect structures with PBEsol, and then, with r²SCAN+rVV10, the best at each charge that the defect held. A relaxation stops, often at its first step in the second functional, once it is predicted to gain under 4 meV more in the first or 8 meV in the second, and that gain is counted. One that runs out of steps may have up to 50 meV left. The size correction (after Kumagai and Oba) uses a static permittivity of 4.6 to 5.0 by axis.", "The remaining notes are on the crystal's structure and ground state.", "The gap in r²SCAN+rVV10 is typically 20 to 30% too narrow, by our tests."], "caution": "Some of these results are doubtful; see the notes after them.", "structure": {"cell": {"a": 12.521, "c": 6.734}, "sites": [["In", "6c", 0.0199, 0.3458, 0], ["H", "6c", -0.0148, 0.1419, 0.6744], ["H", "6c", 0.2039, 0.6971, 0.788], ["H", "6c", 0.2197, 0.5382, 0.268], ["C", "6c", 0.0802, 0.2182, 0.6601], ["C", "6c", 0.1251, 0.6066, 0.8239], ["C", "6c", 0.2243, 0.7639, 0.2827], ["O", "6c", 0.0196, 0.5775, 0.7601], ["O", "6c", 0.0477, 0.8485, 0.5531], ["O", "6c", 0.1124, 0.3187, 0.7478], ["O", "6c", 0.1469, 0.5374, 0.9313], ["O", "6c", 0.1555, 0.6815, 0.4043], ["O", "6c", 0.1736, 0.3647, 0.1812]], "relaxed_in": "r²SCAN+rVV10", "starting_structure": "a measured one from the Crystallography Open Database"}, "values": {"host_band_gap_eV": 6.8, "stable_charges": [1, -1], "transition_levels": [{"charges": "+1/-1", "above_valence_band_eV": 3.78, "below_conduction_band_eV": 3.02}], "formation_energy_with_fermi_level_at_valence_band_top_eV": {"+1": -2.04, "0": 1.93, "-1": 5.51}, "formation_energy_with_fermi_level_in_mid_gap_eV": 1.36, "growth_for_these_energies": {"chemical_potentials_from_elements_at_0_K_eV": {"Sn": -1.71, "In": -1.72}, "in_equilibrium_with": ["the phases into which the crystal would decompose, in its place", "elemental C", "solid CO₂ from the Materials Project", "solid In(OH)₃ from the Materials Project", "solid SnO₂ from the Materials Project", "solid InO(OH) from the Materials Project"]}, "capture_of_a_carrier": {"charge_before": -1, "captures": "hole", "zero_phonon_line_eV": 3.59, "relaxation_energy_eV": 1.51, "mean_phonon_energy_meV": 53, "huang_rhys_factor": null, "classical_barrier_to_nonradiative_capture_eV": 0.72, "emission_peak_if_radiative_eV": 2.08, "emission_width_at_300_K_eV": 0.76}}, "ground_state": {"method": "r²SCAN+rVV10", "program": "our DFT code", "energy_above_hull_meV_per_atom": 130, "magnetic_order": "none"}, "notes_on_the_results": {"notes": ["Aligned by the mean electrostatic potential, HSE06's valence-band top lies 0.78 eV below r²SCAN+rVV10's, and its conduction-band bottom 0.57 eV above r²SCAN+rVV10's, whose gap is 5.46 eV with the supercell's settings. Unless it is said below, a deep level stays put while those edges move, so its depth changes by that edge's shift.", "The level (+1/−1) takes more than one electron at once (negative U), and there the charge 0 lies 0.19 eV higher.", "At a charge of +1, it has 6 O at 2.08 Å, where In had 6 O at 2.15 to 2.19 Å. At a charge of −1, it has 5 O at 2.24 to 2.51 Å, where In had 6 O at 2.15 to 2.19 Å (of which 1 O is now 2.94 Å away), and lies 0.3 Å off the site, and one O atom has moved 1.0 Å away from the defect's site.", "By these energies the crystal can't form from H₂ and O₂ at 1000 K and 1 bar (−0.71 eV for H and −1.10 eV for O), so, of the growths that its competing phases allow, the one that needs the least of those gases is taken, whether or not it is the best. These energies put the crystal 130 meV per atom above its competing phases of other formulas, so it is taken as level with them, which narrows the chemical potentials' range or fixes them.", "At a charge of −1 the defect can capture a hole from the valence-band top, which frees 3.59 eV. The atoms then move, by 6.5 amu^½ Å in mass-weighted distance, and give 1.51 eV to phonons, so the emission peaks at 2.08 eV. Of that relaxation, 0.29 eV is the correction for the cell's size, mostly for the ions' polarisation beyond it. The motion and its forces are only those within the cell. By the forces that set off that motion, the phonons' mean energy is 53 meV, and so the Huang–Rhys factor is 28. That makes the band 0.67 eV wide at half its height in the cold, and 0.76 eV at 300 K. The two states' parabolas cross 0.72 eV up, which is the classical barrier to capture without light. Any error in HSE06's gap passes into these energies. This capture is at the level (0/−1), 3.59 eV above the valence-band top and 3.21 eV below the conduction-band bottom. That isn't among the levels above, since the state at a charge of 0 misses being stable by 0.19 eV where it comes nearest. In that state, with one unpaired electron and 41% of the atoms' spin on one Sn, it has 6 O at 2.20 to 2.38 Å, where In had 6 O at 2.15 to 2.19 Å. Stiff modes rule the phonons' mean energy, and far softer ones the atoms' motion, so that Huang–Rhys factor can't be trusted. The hole is taken from its band's edge, though by this method it first traps itself in this crystal, by 1.08 eV, which would lower the zero-phonon line by as much. In our tests in GaN, this method's emission peaks were 0.15 to 0.9 eV too low.", "With the Fermi level less than 2.04 eV above the valence-band top, or less than 1.29 eV below the conduction-band bottom, its energy is below zero, so it would form until it had pushed the Fermi level back. No growth is in equilibrium with so unstable a crystal. Its own atoms' chemical potentials are on average 0.13 eV higher than those that are used, and one element's may be many times that, which would shift the formation energies, but not the levels.", "Only the nearest neighbours are listed, so longer bonds may be left out. HSE06 often makes so wide a gap too narrow, by a few tenths of an eV or, in the widest, by over 2 eV, so levels may lie further from one edge or both than is given, and one just inside the true gap may be missed. The edges' error also passes into the formation energies of charged states, and of those with a shallow or localised carrier."], "on_the_method": {"known_error": "Twenty donors' levels were 0.15 eV from measured ones on average, but the seven deeper than 0.1 eV were 0.4 off and the worst 1.4; formation energies were 0.5 eV off for Schottky and Frenkel pairs, nearly all in halides, and a like calculation of neutral oxygen vacancies was 0.8 eV off."}}, "run_times": {"this_property": ["Our DFT code, r²SCAN single point, 2 runs (78 atoms): 17 s (16 k-points) and 25 s (54 k-points) on 16 vCPUs.", "Our DFT code, r²SCAN single point with band energies, 3 runs (78 atoms): from 13 s (16 k-points, bands at 3 k-points) to 29 s (16 k-points, bands at 28 k-points) on 16 vCPUs (AMD EPYC), summing to 61 s.", "Our DFT code, HSE06 single point (78 atoms, 12 k-points): 3.9 min on 32 vCPUs (Intel Xeon).", "Our DFT code, r²SCAN DFPT Γ-point phonons, permittivity and Born charges with their ground state (78 atoms, 16 k-points, further k-points of its own for the field's response): 7.1 min on 16 vCPUs (AMD EPYC).", "pydefect, finite-size charge corrections, 12 runs: 2 to 3 s each on 4 vCPUs, summing to 27 s.", "Its runs, timed or not, include those on the perfect crystal, and any on an element, but not those behind its hull of competing phases."]}}